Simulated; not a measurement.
{"formula": "NiRh8", "space_group": "I4/mmm", "property": "magnetic ground state among collinear orders", "method": {"name": "r²SCAN", "program": "dft", "known_error": "On metals of V to Ni other than oxides and halides in our tests, it told rightly whether a magnet has a net moment or is an antiferromagnet in 82 of 96, made strong magnets' net moments 14% too large on average, and gave moments to 13 of 22 that have no magnetic order. Its competing phases and elements may have used any of our builds. Put on one zero, their energies agreed within 0.13 meV per atom in nine of ten, but about one magnetic run in fifty ended in another state."}, "notes": ["The moments are spins alone, and a site's is that within a sphere whose radius is about 0.4 of its atom's shortest bond.", "A label such as Rh1 counts that element's sites, in the structure's order.", "Plain r²SCAN's moments in the antiferromagnetic metals that we tested were about right where the measured ones are large, but 1 to 2 μB too high where those are about 2 μB or less. Plain r²SCAN also gives moments, small or large, to many metals that have no magnetic order."], "caution": "Some of these results are doubtful; see the notes after them.", "structure": {"cell": {"a": 8.001, "c": 3.772}, "sites": [["Ni", "2a", 0, 0, 0], ["Rh", "8h", 0.3342, 0.3342, 0], ["Rh", "8i", 0.3327, 0, 0]], "relaxed_in": "r²SCAN", "starting_structure": "a calculated one from the Alexandria database"}, "values": {"magnetic_order": "antiferromagnetic", "kind_of_order_is_decided_in_this_method": true, "net_moment_μB_per_formula_unit": 0.0, "site_moments_μB": {"Ni": [0.76, -0.76], "Rh1": [0.15, -0.15], "Rh2": [0.05, -0.05]}, "list_of_orders": [{"order": "spins opposed in all of the Rh1–Rh1 pairs at 2.68 Å and all of the Ni–Ni pairs at 5.96 Å", "energy_meV_per_magnetic_atom": -32}, {"order": "parallel spins", "energy_meV_per_magnetic_atom": -15.9}, {"order": "no moments", "energy_meV_per_magnetic_atom": 0}]}, "ground_state": {"method": "r²SCAN", "program": "dft", "energy_above_hull_meV_per_atom": 32}, "notes_on_the_results": {"notes": ["By their coarse meshes of k-points, the list's energies can be several meV off.", "Spins are parallel out to 3.77 Å, and opposed in all of the Ni–Ni pairs at 5.96 Å and in none at 7.54 Å. The spins form alternating (100) layers, 4.0 Å apart.", "This is the lowest state found from 52 collinear starts. The list's distances and energies, per Ni, are from rougher runs with fewer k-points, on the structure relaxed from parallel spins. The order that ends lowest has all of Ni–Ni at 5.96 Å opposed. With the full k-points, and relaxed only where that promised a gain, this state lies 14.1 meV per Ni below parallel spins. Relaxing this order promised next to no gain, so its structure is the one to which the parallel start relaxed."]}}